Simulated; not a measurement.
{"formula": "CaAuSi", "space_group": "P-6m2", "property": "Mössbauer parameters", "of": {"nucleus": "197Au"}, "method": {"name": "r²SCAN", "program": "dft", "known_error": "Those of linear gold(I) were 11 to 38% too small, and those of square-planar gold(III) up to 1.9 mm/s off, most of all where the measured one is near zero."}, "notes": ["Spin–orbit coupling is left out, which can move the gradients at and beside Au. In our tests it moved some heavy elements' by next to nothing, and Bi's in Bi₂Se₃ by over half.", "The line was fitted to shifts from −1.47 to +2.45 mm/s, so one outside that range may be further off."], "structure": {"cell": {"a": 4.249, "c": 4.189}, "sites": [["Ca", "1a", 0, 0, 0], ["Au", "1d", "1/3", "2/3", 0.5], ["Si", "1f", "2/3", "1/3", 0.5]], "relaxed_in": "r²SCAN", "starting_structure": "a calculated one from the Materials Project"}, "values": {"sites": {"Au": {"isomer_shift_mm_per_s": null, "quadrupole_splitting_mm_per_s": 4.5, "Vzz_1e21_V_per_m2": 42.4, "asymmetry": 0, "Vzz_axis": "along c"}}}, "ground_state": {"method": "r²SCAN", "program": "dft", "energy_above_hull_meV_per_atom": 30, "magnetic_order": "none"}, "notes_on_the_results": {"notes": ["The parameters are for atoms at rest. Velocities are for the γ ray of 77.3 keV. The splitting has the sign of eQVzz, for the ground level's tabulated quadrupole moment Q of +547 mb (Stone, IAEA, INDC(NDS)-0833, 2021).", "At Au the isomer shift comes out as +5.15 mm/s.", "By Löwdin's projections in the DFT code, Au's d orbitals hold 9.56 electrons, and dxy + dx²−y² − (dxz + dyz)/2 − dz² is −0.09, with z along the axis of Vzz. These counts move charge from anions to cations, so they compare only between sites with like neighbours, and to about 0.03 electron. A positive imbalance makes Vzz more positive, but uneven p orbitals, which aren't counted, often outweigh it.", "The isomer shift is against a source in Pt, from the density at the nucleus by a straight line that is fitted to the measured shifts of 12 sites. It misses those by nearly a fifth of their range, so the shift isn't given as a value.", "The remaining notes are on the crystal's structure and ground state.", "The crystal lies 30 meV per atom above another structure of this formula, one from OQMD in space group Imm2."]}, "run_times": {"this_property": ["r²SCAN single point with electric field gradients (3 atoms, 18,252 k-points): 2.0 min on 4 vCPUs (Intel Xeon).", "r²SCAN single point with electric field gradients on a coarser k-mesh as a check (3 atoms, 7,220 k-points): 13 s on 4 vCPUs (Intel Xeon).", "r²SCAN single point (3 atoms, 16×16×16 k-mesh): 17 s on 4 vCPUs (AMD EPYC).", "Together these used 10 vCPU-minutes."]}}